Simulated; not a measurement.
{"formula": "Sc4CoGa", "space_group": "C2/c", "property": "magnetic ground state among collinear orders", "method": {"name": "r²SCAN", "program": "dft", "known_error": "On metals of V to Ni other than oxides and halides in our tests, it told rightly whether a magnet has a net moment or is an antiferromagnet in 82 of 96, made strong magnets' net moments 14% too large on average, and gave moments to 13 of 22 that have no magnetic order. Its competing phases and elements may have used any of our builds. Put on one zero, their energies agreed within 0.13 meV per atom in nine of ten, but about one magnetic run in fifty ended in another state."}, "notes": ["The moments are spins alone, and a site's is that within a sphere whose radius is about 0.4 of its atom's shortest bond.", "A label such as Sc1 counts that element's sites, in the structure's order.", "r²SCAN puts the magnetic metals Cr, Fe and Co too low in energy beside many of their compounds, so one that has been made can seem unstable, most of all where that element is among its competing phases.", "Plain r²SCAN's moments in the antiferromagnetic metals that we tested were about right where the measured ones are large, but 1 to 2 μB too high where those are about 2 μB or less. Plain r²SCAN also gives moments, small or large, to many metals that have no magnetic order."], "caution": "Some of these results are doubtful; see the notes after them.", "values": {"magnetic_order": "antiferromagnetic", "kind_of_order_is_decided_in_this_method": true, "net_moment_μB_per_formula_unit": 0.0, "site_moments_μB": {"Sc1": [0.11, -0.11], "Sc2": [0.16, -0.16], "Co": [0.49, -0.49]}, "list_of_orders": [{"order": "parallel spins on Co", "energy_meV_per_magnetic_atom": 0}, {"order": "spins opposed in all of the Co–Sc1 pairs at 2.55 Å, none of the Co–Co pairs at 2.76 Å and all at 7.10 Å", "energy_meV_per_magnetic_atom": 8.2}, {"order": "spins opposed in all of the Co–Sc1 pairs at 2.55 Å, none of the Co–Co pairs at 2.76 Å and half at 7.10 Å (0.4 μB on Co)", "energy_meV_per_magnetic_atom": 10.5}]}, "structure": {"cell": {"a": 7.876, "b": 11.775, "c": 5.544, "beta": 107.44}, "sites": [["Sc", "8f", 0.1075, 0.1695, 0.0454], ["Sc", "8f", 0.2119, 0.4242, 0.3958], ["Co", "4e", 0, 0.0014, 0.25], ["Ga", "4e", 0, 0.6268, 0.25]], "relaxed_in": "r²SCAN", "starting_structure": "a calculated one from the Alexandria database"}, "ground_state": {"method": "r²SCAN", "program": "dft", "energy_above_hull_meV_per_atom": 82}, "notes_on_the_results": {"notes": ["By their coarse meshes of k-points, the list's energies can be several meV off.", "Spins are parallel out to 5.54 Å, and opposed in all of the Co–Co pairs at 7.08 Å and in all at 7.14 Å. The spins form alternating (010) layers, 5.9 Å apart. DFT often gives a metal weak moments that the real one lacks, so this one's may not be real.", "This is the lowest state found from 11 collinear starts. The list's distances and energies, per Co, are from rougher runs with fewer k-points, on the structure relaxed from parallel spins. The order that ends lowest has none of Co–Co at 2.76 Å and all at 7.10 Å opposed. With the two compared states relaxed and with the full k-points, this state lies 8.9 meV per Co below the state whose large Co spins are parallel. The list leaves out further states, from +17.0 up."]}}